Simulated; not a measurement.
{"formula": "Ba2CrMoO6", "space_group": "I4/mmm", "property": "quasiparticle band gap", "method": {"name": "G₀W₀ from HSE06, without phonons or spin–orbit coupling, but for the values that name the coupling", "program": "VASP 6.6.1", "known_error": "In our tests on 15 magnetic insulators of 3d metals, G₀W₀ from HSE06 was within 0.45 eV of the measured gap, mostly an optical one, in five of divalent manganese, and 0.8 to 1.8 eV too wide in the others, but in one more, which r²SCAN leaves nearly without a gap, it was 1.1 eV too narrow."}, "notes": ["Whether the gap is direct is judged in the zone of the magnetic cell, which is twice as large as the crystal's primitive cell and folds its bands.", "VASP gives the quasiparticle levels, in the ground state's magnetic order, and our own scripts extrapolate them in k-points and basis and interpolate them between k-points.", "The remaining notes are on the crystal's structure and ground state.", "The gap in r²SCAN+U may be too narrow, but a U on Mo or W can also open a gap in a crystal that is really a metal.", "r²SCAN+U can choose the wrong magnetic order, or give one to a crystal that really has none."], "caution": "Some of these results are doubtful; see the notes after them.", "values": {"band_gap_eV": 1.63, "gap_type": "direct, or nearly so", "least_direct_gap_eV": 1.63, "numerical_error_eV": 0.14, "band_gap_with_spin_orbit_eV": 1.61, "band_gap_in_HSE06_eV": 1.22, "quasiparticle_weight_at_valence_top": 0.77, "quasiparticle_weight_at_conduction_bottom": 0.78}, "structure": {"cell": {"a": 5.722, "c": 7.873}, "sites": [["Ba", "4d", 0, 0.5, 0.25], ["Cr", "2a", 0, 0, 0], ["Mo", "2b", 0, 0, 0.5], ["O", "4e", 0, 0, 0.2566], ["O", "8h", 0.2494, 0.2494, 0]], "relaxed_in": "r²SCAN+U (U = 1 eV on Cr and 2.7 eV on Mo)", "starting_structure": "a calculated one from the Materials Project"}, "ground_state": {"method": "r²SCAN+U", "program": "our DFT code", "energy_above_hull_meV_per_atom": 14, "band_gap_eV": 0.82, "magnetic_order": "antiferromagnetic"}, "notes_on_the_results": {"notes": ["The d orbitals of Cr and Mo are filled as in the ground state, but neither HSE06 nor G₀W₀ has a U.", "Other k-points, in another valley or along a flat band, lie so near an edge in energy that whether the gap is direct is too close to tell.", "By their charge within the atoms' spheres, the states at the top are 51% Mo d and 34% O p, and those at the bottom 54% Mo d, 11% O p and 11% Cr d. In these runs HSE06's own gap is 1.22 eV. The electrons' permittivity ε∞, in the RPA on HSE06's orbitals, is 4.8 on the finest mesh. The quasiparticles' weights Z are 0.77 at the top and 0.78 at the bottom.", "Convergence: meshes of 2, 8 and 18 k-points, with the screening and the empty bands cut off at 100 eV, put the two edge states 1.46 eV apart. Extrapolating the mesh changes that by +0.03 eV, and extrapolating the basis by +0.15 eV. These steps are numerical, and only their sum is G₀W₀'s gap. The basis's effect was found by G₀W₀ from r²SCAN+U on a coarse mesh, with cutoffs of up to 330 eV, and carried to these states by a fit on their orbitals. The gap's numerical error is about ±0.14 eV, mostly from the basis.", "With spin–orbit coupling and the spins along c, the gap is 1.61 eV. The shifts are those of like states in self-consistent r²SCAN+U, at the edges' k-points and others near them in energy. That run has a U of 4 eV, starts from the collinear filling of the d orbitals, and tries no other.", "HSE06 can hold up moments and open a false gap in a compound of a 4d or 5d metal that is really a metal, as many ruthenates and molybdates are."]}, "run_times": {"this_property": ["Our DFT code, r²SCAN+U single point with band energies (20 atoms, 150 k-points, bands at 4 k-points, spin-polarised): 16 s on 16 vCPUs (Intel Xeon)."]}}